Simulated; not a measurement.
{"series": "SiH(CH3)3* → Si(CH3)3* + H* on Ru(0001)", "what_changes": "the layer that covers the face", "about": "These values are gathered from the members' own records, and the series may have further members that aren't given here. A pair of members is compared in the methods that have both. The methods disagree on it if two put it in opposite orders, each by more than any stated margin, and it's otherwise too close to tell if one is within that margin. Signs are counted likewise. A percentage is null where the mean size is within the margin. Agreement between methods doesn't show that they're right.", "quantities": [{"quantity": "the top above the free molecule, in eV", "methods_and_checks": ["Plane-wave PAW DFT. rev-vdW-DF2 made the structures and vibrations, from starts that learned potentials proposed, and r²SCAN+rVV10, optB88-vdW and RPBE are single points on those structures. optB88-vdW is close kin to rev-vdW-DF2, so their agreement shows little. RPBE has no dispersion, so it binds large fragments too weakly, to the slab and to each other. A star marks what is adsorbed. Energies are electronic, with no zero-point energy unless they say so. PET-MAD ran with D3 dispersion. A covered cell keeps its whole layer, and no barrier to getting through that is counted. Against 15 barriers of small molecules on Ru, Rh, Ir and NiAl, derived from measurements (three are those of functionals that match molecular beams, one of them RPBE), the mean absolute error was 0.41 eV (46% of the mean size) in rev-vdW-DF2, 0.50 (55%) in r²SCAN+rVV10, 0.35 (39%) in optB88-vdW and 0.16 (18%) in RPBE. On average rev-vdW-DF2 put the 7 from the gas 0.56 eV (77%) too low, the 5 splittings on the surface 0.29 eV (31%) too low and the 3 recombinations 0.28 eV (22%) too high. In rev-vdW-DF2, 29 differences between them of over 0.2 eV (0.87 on average) were 58% off, and 86% had the right sign. So rev-vdW-DF2 missed our pass mark (0.2 eV and 25%, with differences under 50% off and 85% right in sign). RPBE met it. Trends between faces are barely tested. No measured case had a halogen, a precursor or a large ligand, or was on Mo or a silicide. That check is of clean faces. Among spectators only two values were checked, water's binding among O on Ru and CO's barrier to burning among O on Rh (with 0.44 of a layer, against the measured 0.5), and the mean absolute error was 0.18 eV (20% of the mean size) in rev-vdW-DF2, 0.33 (37%) in r²SCAN+rVV10, 0.18 (21%) in optB88-vdW and 0.27 (30%) in RPBE. These are too few for a pass."], "members": [{"member": "none", "note": "The saddle's mode hardly changes the reacting Si–H distance, so it's mainly another motion, such as a turn, a slide or an approach to the slab.", "rev-vdW-DF2": -0.29, "r²SCAN+rVV10": -0.41, "optB88-vdW": -0.38, "RPBE": 0.35}, {"member": "hfac*, 2 in the cell, or 1.3 a nm² (hfac is hexafluoroacetylacetonate, C5HO2F6)", "note": "In DFT a rough band between a minimum of the reactants and one of the products showed no saddle above both, so the top is the highest minimum on it. Its own record lists doubts.", "rev-vdW-DF2": -1.26, "r²SCAN+rVV10": -1.42, "optB88-vdW": -1.4, "RPBE": 0.08}, {"member": "acac*, 4 in the cell, or 2.5 a nm² (acac is acetylacetonate, C5H7O2)", "note": "On the lowest proposed path DFT found no saddle, and its start relaxed straight to the products. Its own record lists doubts.", "rev-vdW-DF2": -0.03, "r²SCAN+rVV10": -0.3, "optB88-vdW": -0.36, "RPBE": 1.26}, {"member": "Me-amd*, 5 in the cell, or 3.1 a nm² (Me-amd is N,N'-dimethylacetamidinate, C4H9N2)", "note": "Its own record lists doubts.", "rev-vdW-DF2": 0.75, "r²SCAN+rVV10": 0.48, "optB88-vdW": 0.67, "RPBE": 3.14}, {"member": "CH3*, 6 in the cell, or 5.9 a nm²", "note": "Its own record lists doubts.", "rev-vdW-DF2": -0.26, "r²SCAN+rVV10": -0.39, "optB88-vdW": -0.41, "RPBE": 1.16}, {"member": "Cl*, 6 in the cell, or 5.9 a nm²", "note": "Its own record lists doubts.", "rev-vdW-DF2": -0.46, "r²SCAN+rVV10": -0.68, "optB88-vdW": -0.52, "RPBE": 1.09}, {"member": "O*, 10 in the cell, or 9.8 a nm²", "note": "Its own record lists doubts.", "rev-vdW-DF2": -1.09, "r²SCAN+rVV10": -1.28, "optB88-vdW": -1.09, "RPBE": 0.28}, {"member": "F*, 12 in the cell, or 11.8 a nm²", "note": "Its own record lists doubts.", "rev-vdW-DF2": 0.19, "r²SCAN+rVV10": -0.1, "optB88-vdW": 0.13, "RPBE": 1.95}, {"member": "Si*, 12 in the cell, or 11.8 a nm²", "note": "Its own record lists doubts.", "rev-vdW-DF2": -0.23, "r²SCAN+rVV10": -0.27, "optB88-vdW": -0.24, "RPBE": 0.59}], "agreement": {"margin": 0.05, "all methods but RPBE": {"on_each_member's_sign": {"agree": 7, "disagree": 1, "too_close_to_tell": 1}, "on_each_pair's_order": {"agree": 31, "disagree": 1, "too_close_to_tell": 4}}, "all methods": {"on_each_member's_sign": {"agree": 1, "disagree": 8}, "on_each_pair's_order": {"agree": 29, "disagree": 4, "too_close_to_tell": 3}}, "r²SCAN+rVV10 against rev-vdW-DF2": {"on_each_member's_sign": {"agree": 7, "disagree": 1, "too_close_to_tell": 1}, "on_each_pair's_order": {"agree": 33, "disagree": 0, "too_close_to_tell": 3}, "mean_difference": -0.188, "mean_absolute_difference_as_percent_of_the_mean_size": 37.1, "mean_absolute_difference_in_changes_between_members_as_percent_of_their_mean_size": 14.0}, "optB88-vdW against rev-vdW-DF2": {"on_each_member's_sign": {"agree": 8, "disagree": 0, "too_close_to_tell": 1}, "on_each_pair's_order": {"agree": 31, "disagree": 1, "too_close_to_tell": 4}, "mean_difference": -0.102, "mean_absolute_difference_as_percent_of_the_mean_size": 20.2, "mean_absolute_difference_in_changes_between_members_as_percent_of_their_mean_size": 15.1}, "RPBE against rev-vdW-DF2": {"on_each_member's_sign": {"agree": 2, "disagree": 6, "too_close_to_tell": 1}, "on_each_pair's_order": {"agree": 32, "disagree": 2, "too_close_to_tell": 2}, "mean_difference": 1.4, "mean_absolute_difference_as_percent_of_the_mean_size": 275.9, "mean_absolute_difference_in_changes_between_members_as_percent_of_their_mean_size": 81.4}}}]}